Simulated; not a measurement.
{"formula": "C18H14N2O2S2", "space_group": "P2_1/c", "property": "refractive index and optical absorption", "method": {"name": "r²SCAN+rVV10 by independent particles, moved to HSE06's gap, without excitons, local fields, phonons or spin–orbit coupling", "program": "dft", "known_error": "In our tests on three crystals of molecules or rare-gas atoms the refractive index was 6 to 9% too high, partly because their relaxed cells are denser than the measured ones."}, "notes": ["Local fields, which are strong in a molecule or a molecular ion, would lower the index most along its bonds, and can halve the birefringence, though they hardly changed a carbonate's.", "The onsets rest on HSE06's gap, which is too narrow in such crystals, and leave out excitons, which lower a real edge and so take back much of that error, or reverse it. In our two tests, that gap lay 0.3 and 0.4 eV above the measured edge of absorption.", "Coordinates of k are in the reciprocal axes of the conventional cell.", "The remaining notes are on the crystal's structure and ground state.", "In a crystal of molecules, the gap in r²SCAN+rVV10 was typically 35 to 45% narrower than by G₀W₀ in our tests."], "structure": {"cell": {"a": 3.829, "b": 10.384, "c": 18.429, "beta": 92.42}, "sites": [["C", "4e", 0.0629, 0.1277, 0.264], ["C", "4e", 0.0753, 0.5593, 0.9931], ["C", "4e", 0.1031, 0.0165, 0.3833], ["C", "4e", 0.1187, 0.1322, 0.1903], ["C", "4e", 0.1749, 0.0236, 0.3069], ["C", "4e", 0.2358, 0.1289, 0.0419], ["C", "4e", 0.2919, 0.0301, 0.158], ["C", "4e", 0.3545, 0.577, 0.7737], ["C", "4e", 0.4114, 0.574, 0.7004], ["H", "4e", -0.048, 0.1378, 0.0435], ["H", "4e", 0.023, 0.2135, 0.1584], ["H", "4e", 0.079, 0.7064, 0.2122], ["H", "4e", 0.3096, 0.105, 0.9872], ["H", "4e", 0.3585, 0.2195, 0.0596], ["H", "4e", 0.4507, 0.6572, 0.8065], ["H", "4e", 0.4462, 0.1506, 0.8253], ["O", "4e", 0.3575, 0.0243, 0.0867], ["N", "4e", 0.1742, 0.5838, 0.9252], ["S", "4e", 0.0928, 0.6474, 0.0725]], "relaxed_in": "r²SCAN+rVV10", "starting_structure": "a measured one from the Crystallography Open Database"}, "values": {"refractive_index_at_long_wavelengths": 2.07, "electronic_permittivity": 4.27, "refractive_index_at_589_nm": 2.36, "refractive_index_at_589_nm_by_polarisation": {"at 15° from a": 1.72, "along b": 1.98, "at 12° from c": 3.13}, "birefringence_at_long_wavelengths": 0.851, "birefringence_at_589_nm": 1.404, "abbe_number": null, "onset_of_direct_absorption_at_1_per_μm_eV": 2.68, "onset_above_band_gap_eV": 0.0, "onset_of_direct_absorption_at_10_per_μm_eV": 2.68, "direct_absorption_at_589_nm_per_μm": 0, "efficiency_of_an_ideal_solar_cell_0.5_μm_thick_by_direct_absorption_percent": 8.2}, "ground_state": {"method": "r²SCAN+rVV10", "program": "dft", "energy_above_hull_meV_per_atom": 234, "magnetic_order": "none"}, "notes_on_the_results": {"notes": ["Every transition is moved up by 0.56 eV, which makes the least direct gap 2.68 eV, as in HSE06. That is also its band gap, to within 0.02 eV.", "The transition across r²SCAN+rVV10's least direct gap, at a point near k = (0, 0, 0.33), is allowed: its Kane energy 2|p|²/m is 2.11 eV, as a mean over polarisations. Several states lie at each end, and the Kane energy is summed over those at one end.", "Some polarisation reaches 1 per μm at 2.68 eV, and at 3.99 eV all of them do, a spread of 1.32 eV. The first polarisation lies at 25° from c and the last at 17° from a, 46° apart.", "Up to 10 eV, the mean ε₂, smoothed by 0.1 eV, has 7 peaks, of which the lowest in energy and the most prominent are 8.5 at 3.0 eV, 2.6 at 5.2 eV, 3.5 at 6.0 eV and 4.3 at 7.8 eV.", "The mean index rises by 0.6722 from 656 to 486 nm, for an Abbe number of 2.0, which doesn't count, since the crystal absorbs at or near those wavelengths.", "Sunlight (AM1.5G) offers 4.3 mA/cm² above the band gap of 2.67 eV, of which a film 500 nm thick on a mirror, with no reflection at its front, absorbs 3.8. With only the radiative loss of a perfect absorber with that gap, a film's efficiency would be 8.2%.", "The remaining notes are on the crystal's structure and ground state.", "Its volume ends 7% smaller than in the measured structure from which it began. The calculation leaves out thermal and zero-point expansion."]}, "run_times": {"this_property": ["HSE06 single point with band energies (76 atoms, 18 k-points, bands at 9 k-points): 96 s on 32 vCPUs (Intel Xeon).", "r²SCAN+rVV10 single point with independent-particle optics (76 atoms, 24 k-points, 300 bands, k·p interpolation between the k-points): 60 s on 16 vCPUs (Intel Xeon).", "r²SCAN+rVV10 single point with independent-particle optics (76 atoms, 24 k-points, 1 k-point for the optics, 98 empty bands): 47 s on 16 vCPUs (Intel Xeon).", "Together these used 80 vCPU-minutes."]}}